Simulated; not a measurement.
{"series": "Responses to fields and strains: GaN with 16 Zn on cation sites and 8 X on cation sites, in a cell of 48 formula units, stress-free", "what_changes": "the element X", "about": "These values are gathered from the members' own records, and the series may have further members that aren't given here. A pair of members is compared in the methods that have both. The methods disagree on it if two put it in opposite orders, each by more than any stated margin, and it's otherwise too close to tell if one is within that margin. Signs are counted likewise. A percentage is null where the mean size is within the margin. Agreement between methods doesn't show that they're right.", "quantities": [{"quantity": "the wurtzite phase's static permittivity along c", "methods_and_checks": ["DFT, for one domain at 0 K, from structures that the learned potential PET-MAD proposed. Each functional has its own relaxations. Against measurements, the static permittivity of stress-free cells in r²SCAN+rVV10 had errors of +0 to +1% (2 values) in GaN."], "members": [{"member": "Nb", "r²SCAN+rVV10": 15.35, "r²SCAN": 15.45, "PBEsol": 16.69, "LDA": 16.35, "HSE06": 14.97}, {"member": "Ta", "r²SCAN+rVV10": 14.11, "r²SCAN": 14.23, "PBEsol": 15.33, "LDA": 14.92, "HSE06": 13.91}], "agreement": {"margin": 0.05, "all methods": {"on_each_member's_sign": {"agree": 2, "disagree": 0}, "on_each_pair's_order": {"agree": 1, "disagree": 0}}, "r²SCAN against r²SCAN+rVV10": {"on_each_member's_sign": {"agree": 2, "disagree": 0}, "on_each_pair's_order": {"agree": 1, "disagree": 0}, "mean_difference": 0.11, "mean_absolute_difference_as_percent_of_the_mean_size": 0.7, "mean_absolute_difference_in_changes_between_members_as_percent_of_their_mean_size": 1.6}, "PBEsol against r²SCAN+rVV10": {"on_each_member's_sign": {"agree": 2, "disagree": 0}, "on_each_pair's_order": {"agree": 1, "disagree": 0}, "mean_difference": 1.28, "mean_absolute_difference_as_percent_of_the_mean_size": 8.7, "mean_absolute_difference_in_changes_between_members_as_percent_of_their_mean_size": 9.7}, "LDA against r²SCAN+rVV10": {"on_each_member's_sign": {"agree": 2, "disagree": 0}, "on_each_pair's_order": {"agree": 1, "disagree": 0}, "mean_difference": 0.905, "mean_absolute_difference_as_percent_of_the_mean_size": 6.1, "mean_absolute_difference_in_changes_between_members_as_percent_of_their_mean_size": 15.3}, "HSE06 against r²SCAN+rVV10": {"on_each_member's_sign": {"agree": 2, "disagree": 0}, "on_each_pair's_order": {"agree": 1, "disagree": 0}, "mean_difference": -0.29, "mean_absolute_difference_as_percent_of_the_mean_size": 2.0, "mean_absolute_difference_in_changes_between_members_as_percent_of_their_mean_size": 14.5}}}, {"quantity": "the wurtzite phase's e33, in C/m²", "methods_and_checks": ["DFT, for one domain at 0 K, from structures that the learned potential PET-MAD proposed. Each functional has its own relaxations. This quantity wasn't checked against measurements in GaN."], "members": [{"member": "Nb", "r²SCAN+rVV10": 1.47, "r²SCAN": 1.29, "PBEsol": 1.48, "LDA": 1.72, "HSE06": 1.19}, {"member": "Ta", "r²SCAN+rVV10": 1.41, "r²SCAN": 1.24, "PBEsol": 1.41, "LDA": 1.63, "HSE06": 1.21}], "agreement": {"margin": 0.015, "all methods": {"on_each_member's_sign": {"agree": 2, "disagree": 0}, "on_each_pair's_order": {"agree": 0, "disagree": 1}}, "r²SCAN against r²SCAN+rVV10": {"on_each_member's_sign": {"agree": 2, "disagree": 0}, "on_each_pair's_order": {"agree": 1, "disagree": 0}, "mean_difference": -0.175, "mean_absolute_difference_as_percent_of_the_mean_size": 12.2, "mean_absolute_difference_in_changes_between_members_as_percent_of_their_mean_size": 16.7}, "PBEsol against r²SCAN+rVV10": {"on_each_member's_sign": {"agree": 2, "disagree": 0}, "on_each_pair's_order": {"agree": 1, "disagree": 0}, "mean_difference": 0.005, "mean_absolute_difference_as_percent_of_the_mean_size": 0.3, "mean_absolute_difference_in_changes_between_members_as_percent_of_their_mean_size": 16.7}, "LDA against r²SCAN+rVV10": {"on_each_member's_sign": {"agree": 2, "disagree": 0}, "on_each_pair's_order": {"agree": 1, "disagree": 0}, "mean_difference": 0.235, "mean_absolute_difference_as_percent_of_the_mean_size": 16.3, "mean_absolute_difference_in_changes_between_members_as_percent_of_their_mean_size": 50.0}, "HSE06 against r²SCAN+rVV10": {"on_each_member's_sign": {"agree": 2, "disagree": 0}, "on_each_pair's_order": {"agree": 0, "disagree": 1}, "mean_difference": -0.24, "mean_absolute_difference_as_percent_of_the_mean_size": 16.7, "mean_absolute_difference_in_changes_between_members_as_percent_of_their_mean_size": 133.3}}}, {"quantity": "the wurtzite phase's d33 with its plane clamped, in pm/V", "methods_and_checks": ["DFT, for one domain at 0 K, from structures that the learned potential PET-MAD proposed. Each functional has its own relaxations. This quantity wasn't checked against measurements in GaN."], "members": [{"member": "Nb", "r²SCAN+rVV10": 5.82, "r²SCAN": 5.16, "PBEsol": 6.2, "LDA": 6.86, "HSE06": 4.84}, {"member": "Ta", "r²SCAN+rVV10": 5.59, "r²SCAN": 4.95, "PBEsol": 5.92, "LDA": 6.44, "HSE06": 4.94}], "agreement": {"margin": 0.05, "all methods": {"on_each_member's_sign": {"agree": 2, "disagree": 0}, "on_each_pair's_order": {"agree": 0, "disagree": 1}}, "r²SCAN against r²SCAN+rVV10": {"on_each_member's_sign": {"agree": 2, "disagree": 0}, "on_each_pair's_order": {"agree": 1, "disagree": 0}, "mean_difference": -0.65, "mean_absolute_difference_as_percent_of_the_mean_size": 11.4, "mean_absolute_difference_in_changes_between_members_as_percent_of_their_mean_size": 8.7}, "PBEsol against r²SCAN+rVV10": {"on_each_member's_sign": {"agree": 2, "disagree": 0}, "on_each_pair's_order": {"agree": 1, "disagree": 0}, "mean_difference": 0.355, "mean_absolute_difference_as_percent_of_the_mean_size": 6.2, "mean_absolute_difference_in_changes_between_members_as_percent_of_their_mean_size": 21.7}, "LDA against r²SCAN+rVV10": {"on_each_member's_sign": {"agree": 2, "disagree": 0}, "on_each_pair's_order": {"agree": 1, "disagree": 0}, "mean_difference": 0.945, "mean_absolute_difference_as_percent_of_the_mean_size": 16.6, "mean_absolute_difference_in_changes_between_members_as_percent_of_their_mean_size": 82.6}, "HSE06 against r²SCAN+rVV10": {"on_each_member's_sign": {"agree": 2, "disagree": 0}, "on_each_pair's_order": {"agree": 0, "disagree": 1}, "mean_difference": -0.815, "mean_absolute_difference_as_percent_of_the_mean_size": 14.3, "mean_absolute_difference_in_changes_between_members_as_percent_of_their_mean_size": 143.5}}}, {"quantity": "the wurtzite phase's thickness coupling kt², in %", "methods_and_checks": ["DFT, for one domain at 0 K, from structures that the learned potential PET-MAD proposed. Each functional has its own relaxations. This quantity wasn't checked against measurements in GaN."], "members": [{"member": "Nb", "r²SCAN+rVV10": 5.9, "r²SCAN": 4.7, "PBEsol": 5.8, "LDA": 7.6, "HSE06": 4.2}, {"member": "Ta", "r²SCAN+rVV10": 5.9, "r²SCAN": 4.7, "PBEsol": 5.8, "LDA": 7.3, "HSE06": 4.6}], "agreement": {"margin": 0.15, "all methods": {"on_each_member's_sign": {"agree": 2, "disagree": 0}, "on_each_pair's_order": {"agree": 0, "disagree": 1}}, "r²SCAN against r²SCAN+rVV10": {"on_each_member's_sign": {"agree": 2, "disagree": 0}, "on_each_pair's_order": {"agree": 0, "disagree": 0, "too_close_to_tell": 1}, "mean_difference": -1.2, "mean_absolute_difference_as_percent_of_the_mean_size": 20.3, "mean_absolute_difference_in_changes_between_members_as_percent_of_their_mean_size": null}, "PBEsol against r²SCAN+rVV10": {"on_each_member's_sign": {"agree": 2, "disagree": 0}, "on_each_pair's_order": {"agree": 0, "disagree": 0, "too_close_to_tell": 1}, "mean_difference": -0.1, "mean_absolute_difference_as_percent_of_the_mean_size": 1.7, "mean_absolute_difference_in_changes_between_members_as_percent_of_their_mean_size": null}, "LDA against r²SCAN+rVV10": {"on_each_member's_sign": {"agree": 2, "disagree": 0}, "on_each_pair's_order": {"agree": 0, "disagree": 0, "too_close_to_tell": 1}, "mean_difference": 1.55, "mean_absolute_difference_as_percent_of_the_mean_size": 26.3, "mean_absolute_difference_in_changes_between_members_as_percent_of_their_mean_size": null}, "HSE06 against r²SCAN+rVV10": {"on_each_member's_sign": {"agree": 2, "disagree": 0}, "on_each_pair's_order": {"agree": 0, "disagree": 0, "too_close_to_tell": 1}, "mean_difference": -1.5, "mean_absolute_difference_as_percent_of_the_mean_size": 25.4, "mean_absolute_difference_in_changes_between_members_as_percent_of_their_mean_size": null}}}, {"quantity": "the wurtzite phase's C33, in GPa", "methods_and_checks": ["DFT, for one domain at 0 K, from structures that the learned potential PET-MAD proposed. Each functional has its own relaxations. Against measurements, the stiffness of stress-free cells in r²SCAN+rVV10 had errors of −2 to +5% (5 values) in GaN."], "members": [{"member": "Nb", "r²SCAN+rVV10": 252.0, "r²SCAN": 251.0, "PBEsol": 238.0, "LDA": 251.0, "HSE06": 247.0}, {"member": "Ta", "r²SCAN+rVV10": 253.0, "r²SCAN": 252.0, "PBEsol": 239.0, "LDA": 253.0, "HSE06": 245.0}], "agreement": {"margin": 1.5, "all methods": {"on_each_member's_sign": {"agree": 2, "disagree": 0}, "on_each_pair's_order": {"agree": 0, "disagree": 1}}, "r²SCAN against r²SCAN+rVV10": {"on_each_member's_sign": {"agree": 2, "disagree": 0}, "on_each_pair's_order": {"agree": 0, "disagree": 0, "too_close_to_tell": 1}, "mean_difference": -1.0, "mean_absolute_difference_as_percent_of_the_mean_size": 0.4, "mean_absolute_difference_in_changes_between_members_as_percent_of_their_mean_size": null}, "PBEsol against r²SCAN+rVV10": {"on_each_member's_sign": {"agree": 2, "disagree": 0}, "on_each_pair's_order": {"agree": 0, "disagree": 0, "too_close_to_tell": 1}, "mean_difference": -14.0, "mean_absolute_difference_as_percent_of_the_mean_size": 5.5, "mean_absolute_difference_in_changes_between_members_as_percent_of_their_mean_size": null}, "LDA against r²SCAN+rVV10": {"on_each_member's_sign": {"agree": 2, "disagree": 0}, "on_each_pair's_order": {"agree": 0, "disagree": 0, "too_close_to_tell": 1}, "mean_difference": -0.5, "mean_absolute_difference_as_percent_of_the_mean_size": 0.2, "mean_absolute_difference_in_changes_between_members_as_percent_of_their_mean_size": null}, "HSE06 against r²SCAN+rVV10": {"on_each_member's_sign": {"agree": 2, "disagree": 0}, "on_each_pair's_order": {"agree": 0, "disagree": 0, "too_close_to_tell": 1}, "mean_difference": -6.5, "mean_absolute_difference_as_percent_of_the_mean_size": 2.6, "mean_absolute_difference_in_changes_between_members_as_percent_of_their_mean_size": null}}}]}